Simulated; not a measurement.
{"formula": "BaBi2O4", "space_group": "C2/m", "property": "quasiparticle band gap", "method": {"name": "G₀W₀ from r²SCAN, without phonons or spin–orbit coupling, but for the values that name the coupling", "program": "dft", "known_error": "In our tests on nine simple compounds of Tl, Pb or Bi, G₀W₀ from r²SCAN was 0.3 eV too wide on average with spin–orbit coupling."}, "notes": ["For the gap with spin–orbit coupling, each band edge is moved as the coupling moves it in r²SCAN.", "Excitons absorb light below this gap: by some tens of meV in a covalent semiconductor, by up to several tenths of an eV in an oxide, and by 1 to 4 eV where molecular ions or separate groups, such as NO₂⁻ or VO₄³⁻, hold them.", "The DFT code gives the quasiparticle levels, and our own scripts extrapolate them in plane waves and k-points and interpolate them onto a denser mesh of k-points.", "Coordinates of k are in the reciprocal axes of the conventional cell."], "caution": "Some of these results are doubtful; see the notes after them.", "values": {"band_gap_eV": 4.19, "gap_type": "indirect, but nearly direct", "valence_top_at": "near k = (0.02, 0.37, 0.49)", "conduction_bottom_at": "near k = (0, 0.32, 0.49)", "least_direct_gap_eV": 4.21, "least_direct_gap_at": "near k = (0, 0.33, 0.5)", "numerical_error_eV": 0.1, "quasiparticle_weight_at_valence_top": 0.76, "quasiparticle_weight_at_conduction_bottom": 0.81, "gap_between_the_same_states_in_r²SCAN_eV": 3.09, "gap_between_the_same_states_with_bare_exchange_eV": 10.3, "band_gap_with_spin_orbit_eV": 4.02, "conduction_bottom_with_spin_orbit_at": "near k = (0.02, 0.31, −0.5)", "least_direct_gap_with_spin_orbit_eV": 4.05}, "structure": {"cell": {"a": 19.614, "b": 4.425, "c": 6.076, "beta": 91.65}, "sites": [["Ba", "4i", 0.232, 0, 0.2672], ["Bi", "4i", 0.0993, 0, 0.8142], ["Bi", "4i", 0.4296, 0, 0.736], ["O", "4i", 0.0843, 0, 0.165], ["O", "4i", 0.2022, 0, 0.8403], ["O", "4i", 0.3367, 0, 0.5785], ["O", "4i", 0.4033, 0, 0.0739]], "relaxed_in": "r²SCAN+rVV10", "starting_structure": "a calculated one, made by putting other elements into a structure from the Materials Project or the Crystallography Open Database and relaxing it with the learned potential PET-OMat"}, "ground_state": {"method": "r²SCAN+rVV10", "program": "dft", "energy_above_hull_meV_per_atom": 0, "band_gap_eV": 3.05, "band_gap_with_spin_orbit_eV": 2.89, "magnetic_order": "none"}, "notes_on_the_results": {"notes": ["G₀W₀ starts from r²SCAN without rVV10, whose gap on this structure is 3.09 eV.", "At their nearest, the two edges' k-points lie 0.07 Å⁻¹ apart.", "Other k-points, in another valley or along a flat band, lie so near an edge in energy that whether the gap is direct is too close to tell. Taken at face value, the valence band is 0.04 eV lower at Γ than at a point near k = (0.02, 0.37, 0.49).", "On 25 k-points, with the screening and the empty bands cut off at 100 eV, G₀W₀'s gap is an unconverged 3.80 eV. Extrapolating the mesh, from 9 and 25 points, changes that by +0.05 eV. Extrapolating the basis, by runs with harder PAW files and cutoffs of up to 260 eV on a coarser mesh, and by a remainder that is fitted to higher cutoffs in small cells, changes it by +0.35 eV. An edge lies between the mesh's points, where the correction is interpolated. The numerical error is about ±0.10 eV, mostly from the basis.", "The remaining notes are on the crystal's structure and ground state.", "The crystal's relaxation moved far from the starting structure."]}, "run_times": {"this_property": ["G₀W₀@r²SCAN quasiparticle energies with their ground state, 3 runs (14 atoms): from 24 s (9 k-points, 663 bands, 100 eV screening cutoff) to 45 s (6 k-points, 663 bands, 100 eV screening cutoff) on 4 vCPUs, summing to 1.9 min.", "G₀W₀@r²SCAN quasiparticle energies with their ground state, 2 runs (14 atoms): 13 s (25 k-points, 663 bands, 100 eV screening cutoff) and 26 s (6 k-points, 1,349 bands, 165 eV screening cutoff) on 16 vCPUs (AMD EPYC).", "G₀W₀@r²SCAN quasiparticle energies with their ground state (14 atoms, 6 k-points, 2,589 bands, 260 eV screening cutoff): 1.8 min on 60 vCPUs (Intel Xeon).", "r²SCAN+rVV10 single point with band energies, 2 runs (14 atoms, 36 k-points): 9 s (bands at 12 k-points) and 9 s (bands at 5 k-points) on 4 vCPUs (AMD EPYC).", "r²SCAN single point (14 atoms, 36 k-points): 8 s on 4 vCPUs (AMD EPYC 9R45).", "r²SCAN single point (14 atoms, 144 k-points): 12 s on 16 vCPUs (AMD EPYC).", "r²SCAN single point with band energies, 4 runs (14 atoms, 36 k-points): from 13 s (bands at 5 k-points) to 29 s (bands at 90 k-points) on 4 vCPUs (Intel Xeon), summing to 86 s.", "r²SCAN+SOC single point with band energies (14 atoms, 36 k-points, with a search for the band edges over many further k-points): 4 s on one H100 GPU.", "Together these used 2.2 vCPU-hours and 4 s of an H100."]}}